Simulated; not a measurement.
{"formula": "La2SnSe4", "space_group": "C2/m", "property": "effective masses", "method": {"name": "r²SCAN+rVV10 without spin–orbit coupling or phonons, as the bare bands' conductivity masses, averaged over each edge's carriers at 300 K", "program": "The DFT code and BoltzTraP2 26.3.1", "known_error": "In our tests against HSE06 with spin–orbit coupling, r²SCAN's mean masses were 8% off for the electrons of 12 semiconductors and 13% off for the holes of nine, which were mostly too light."}, "notes": ["A carrier's mass is the harmonic mean over directions.", "The distance to the next band is the least at one k-point, among the states within 0.1 eV of the edge.", "Spin–orbit coupling on its heavy atoms can change the masses markedly.", "Coordinates of k are in the reciprocal axes of the conventional cell.", "The remaining notes are on the crystal's structure and ground state.", "The gap in r²SCAN+rVV10 is typically 20 to 30% too narrow, by our tests."], "values": {"electron_mass_mₑ": 0.66, "electron_masses_by_direction_mₑ": {"at 24° from [101]": 0.38, "along b": 0.56, "at 15° from [10−1]": 12}, "electron_density_of_states_mass_mₑ": 1.3, "effective_density_of_conduction_states_at_300_K_per_cm3": 3.8e+19, "conduction_bottom_at": "zone-boundary point k = (1, 0, −0.5)", "distance_to_the_next_conduction_band_eV": 0.53, "hole_mass_mₑ": 0.72, "hole_masses_by_direction_mₑ": {"at 4° from the normal to the bc plane": 0.49, "along b": 0.82, "at 4° from c": 1.1}, "hole_density_of_states_mass_mₑ": 1.3, "effective_density_of_valence_states_at_300_K_per_cm3": 3.6e+19, "valence_top_at": "zone-boundary point k = (1, 0, 0)", "distance_to_the_next_valence_band_eV": 1.0}, "structure": {"cell": {"a": 15.11, "b": 4.352, "c": 7.679, "beta": 117.2}, "sites": [["La", "4i", 0.2826, 0, 0.2888], ["Sn", "2a", 0, 0, 0], ["Se", "4i", 0.1224, 0, 0.4307], ["Se", "4i", 0.3574, 0, 0.99]], "relaxed_in": "r²SCAN+rVV10", "starting_structure": "a calculated one from the Alexandria database"}, "ground_state": {"method": "r²SCAN+rVV10", "program": "dft", "energy_above_hull_meV_per_atom": 146, "magnetic_order": "none"}, "notes_on_the_results": {"notes": ["The remaining notes are on the crystal's structure and ground state.", "Another structure of this formula, one built by analogy in space group I-42d, lies 106 meV per atom below the crystal."]}, "run_times": {"this_property": ["r²SCAN+rVV10 single point with band energies (7 atoms, 48 k-points, bands at 72 k-points): 18 s on 4 vCPUs (Intel Xeon).", "r²SCAN+rVV10 single point with band energies, 4 runs (7 atoms, 48 k-points): from 10 s (bands at 295 k-points) to 15 s (bands at 320 k-points) on 16 vCPUs (AMD EPYC), summing to 48 s.", "BoltzTraP2, band interpolation and Boltzmann transport (7 atoms, 2 bands, 595 irreducible k-points): 6 s on 4 vCPUs (AMD EPYC).", "Together these used 14 vCPU-minutes."]}}